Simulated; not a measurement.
{"fragment": "COOH", "formula": "CHO2", "covered_by": "PF3*, 3 in the cell, or 3.0 a nm²", "face": "Rh(111)", "about": "Part of a network of reactions for the thermal atomic layer deposition of Rh on itself. The slab was cut from the crystal at rev-vdW-DF2's lattice (a = 3.811 Å), and is 6.6 Å thick, with its lowest 50% of atoms held. In rev-vdW-DF2's tests of this slab with Cl, CO and an adatom, a finer k-mesh than the energies' moved an energy of adsorption by up to 0.01 eV (0.6%), a wider cell (where the site was the same) by 0.04 eV (2.1%), and more held layers by 0.06 eV (3.0%), where the percentages are of those energies' mean size. The clean slab has no moment in rev-vdW-DF2, but r²SCAN+rVV10 has a magnetic state that is 3 meV an atom lower, which isn't used.", "method": "Plane-wave PAW DFT in our DFT code. rev-vdW-DF2 made the structures and vibrations, from starts that learned potentials proposed, and r²SCAN+rVV10, optB88-vdW and RPBE are single points on those structures. optB88-vdW is close kin to rev-vdW-DF2, so their agreement shows little. RPBE has no dispersion, so it binds large fragments too weakly, to the slab and to each other. A star marks what is adsorbed. Energies are electronic, with no zero-point energy unless they say so. PET-MAD ran with D3 dispersion. The slab is Rh64, with its lowest 32 atoms held, in a cell of 1.01 nm² by 22.5 Å, with a dipole correction. Its k-mesh is 2×2 shifted for structures and 3×3 shifted for energies, which are extrapolated from a Gaussian smearing of 0.2 eV. Each energy had a search for lower electronic states. rev-vdW-DF2's also tested for a magnet, and the other methods have spin only where it found one. In a bond or a structure the slab's atoms are marked (s) and the layer's (l), and z is from the slab's highest atom under the layer alone. Atoms count as bonded within 1.22 times the sum of their covalent radii plus 0.1 Å, and hollows of different stacking aren't told apart. Wavenumbers are with the slab held still, so by the reduced mass the stretch of a bond to one of its atoms is too low, by up to about half where that atom is much the lighter. The layer is held still too, so the stretch of a heavy atom's bond to one of its light atoms can be several times too low. The layer's copies are spectators, and whatever the equation names is added to them. Every structure has that same count, which stay whole on the slab but are arranged anew, and its energy is taken against the layer alone, as its own search arranged it, which needn't be the lowest way. What is added can squeeze the spectators into the rest of a small cell, which can cost more than on a wide face at this coverage. Only a metal atom that is added, bare or in a complex, may bond to spectators, and not if one of its ligands is their like. Any other bond to one counts as another species, and so as another step. Whether such a layer would form, or last at a process's temperature, isn't tested here.", "the_layer_alone_in_rev-vdW-DF2": {"copies_by_their_bonds": {"P to 1 Rh": 3}}, "known_errors": ["Against 9 binding energies of H, O and small molecules on Ru, Rh and Ir, derived from measurements, the mean absolute error was 0.33 eV (29% of the mean size) in rev-vdW-DF2, 0.49 (43%) in r²SCAN+rVV10, 0.33 (29%) in optB88-vdW and 0.29 (25%) in RPBE. In rev-vdW-DF2, all of them were too strong. RPBE's error is mostly that of NH₃ and two alkanes, which it binds too weakly or not at all. In rev-vdW-DF2, 7 differences between them of over 0.2 eV (0.61 on average) were 25% off, and 100% had the right sign. So rev-vdW-DF2 missed our pass mark (0.2 eV and 25%, with differences under 50% off and 85% right in sign). Trends between faces are barely tested. No measured case had a halogen, a precursor or a large ligand, or was on Mo or a compound.", "That check is of clean faces. Among spectators only two values were checked, water's binding among O on Ru and CO's barrier to burning among O on Rh (with 0.44 of a layer, against the measured 0.5), and the mean absolute error was 0.18 eV (20% of the mean size) in rev-vdW-DF2, 0.33 (37%) in r²SCAN+rVV10, 0.18 (21%) in optB88-vdW and 0.27 (30%) in RPBE. These are too few for a pass.", "A lower arrangement may exist. A fragment that is no step's reactant has seldom had such a start.", "Of 161 random states and tops on covered faces, a search twice as long from another seed found one lower by over 0.1 eV for 29 (18%), by 1.12 eV at most, and only a higher one for 25. It found one for 1 of the 2 that had none.", "In 14 random cases with no spin in the narrower cells, VASP's r²SCAN+rVV10 gave the saddles' heights over their two ends within 0.008 eV of this program's on average (1.0% of their mean size), and 0.04 eV at worst."], "search": "The learned potential PET-MAD relaxed 72 starts, and then 32 changes to the lowest. Some were set aside, as it bonded to a spectator (1 start). Another learned potential relaxed the lowest again. DFT relaxed 5 of the proposed structures.", "reaction": "2 H2O(g) + CH4(g) → COOH* + 3.5 H2(g)", "its_energy_eV": {"covered": {"rev-vdW-DF2": 1.09, "r²SCAN+rVV10": 1.14, "optB88-vdW": 0.99, "RPBE": 2.04, "range": "1.05 eV, 80% of their mean size (0.15 eV without RPBE)", "signs": "agree"}, "clean": {"rev-vdW-DF2": 1.16, "r²SCAN+rVV10": 1.21, "optB88-vdW": 1.09, "RPBE": 2.01}}, "rise_from_the_clean_face_eV": {"rev-vdW-DF2": -0.07, "r²SCAN+rVV10": -0.07, "optB88-vdW": -0.1, "RPBE": 0.03, "range": "0.13 eV, of values near zero (0.03 eV without RPBE)", "signs": "too near zero to tell"}, "in_rev-vdW-DF2": {"bonded": "O to 1 Rh; C to 1 Rh", "bonded_on_the_clean_face": "O to 1 Rh; C to 1 Rh", "bonds_to_the_slab_Å": {"O1–Rh(s)": [2.15], "C2–Rh(s)": [1.97]}, "own_bonds_Å": {"O1–C2": 1.26, "C2–O3": 1.33, "O3–H4": 0.98}, "bader_charge_e": -0.23, "bader_charges_e": {"O1": -1.06, "C2": 1.31, "O3": -1.06, "H4": 0.58}, "work_function_eV": {"the_layer_alone": 5.61, "with_it": 5.63}, "wavenumbers_cm-1": "53 129 144 264 345 475 586 697 1125 1223 1453 3550", "to_the_nearest_spectators_Å": ["O1–P(l) 3.49", "O1–F(l) 3.60", "O1–F(l) 3.63"], "structure_Å": "O1 0.00 0.00 1.93; C2 0.62 -1.08 1.77; O3 0.98 -1.74 2.88; H4 1.45 -2.55 2.60; Rh(s) -0.32 0.61 -0.11; Rh(s) 1.02 -1.71 -0.05; P(l) -1.73 3.03 2.14; F(l) -2.99 -1.75 2.91; F(l) 3.06 1.71 2.89"}, "run_times": ["a search for a fragment's layers with the learned potential PET-MAD (96 atoms): 1,648 s on 16 vCPUs (AMD EPYC).", "anneals by molecular dynamics, and relaxations with a learned potential, and not DFT (76 atoms): 96 s on one shared H100.", "relaxations with a learned potential, and not DFT, 2 runs (76 to 80 atoms): 1 to 4 s each on one shared H100.", "rev-vdW-DF2 relaxation of a slab in our DFT code, 9 runs (76 to 80 atoms): 60 to 243 s each on 16 vCPUs (AMD EPYC, Intel Xeon).", "rev-vdW-DF2 single point on a slab in our DFT code, with a search for lower electronic states, 3 runs (76 to 80 atoms): 48 to 279 s each on 16 vCPUs (AMD EPYC, Intel Xeon).", "a search for a fragment's poses with the learned potential PET-MAD (68 atoms): 197 s on 16 vCPUs (AMD EPYC).", "a search for a fragment's poses among spectators with the learned potential PET-MAD (80 atoms): 438 s on 16 vCPUs (AMD EPYC).", "r²SCAN+rVV10 single point on a slab in our DFT code, with a search for lower electronic states, 2 runs (76 to 80 atoms): 117 to 176 s each on 16 vCPUs (AMD EPYC).", "optB88-vdW single point on a slab in our DFT code, with a search for lower electronic states, 2 runs (76 to 80 atoms): 39 to 62 s each on 16 vCPUs (AMD EPYC, Intel Xeon).", "RPBE single point on a slab in our DFT code, with a search for lower electronic states, 2 runs (76 to 80 atoms): 44 to 171 s each on 16 vCPUs (AMD EPYC, Intel Xeon).", "rev-vdW-DF2 force constants of an adsorbate by finite differences in our DFT code (80 atoms): 466 s on 16 vCPUs (AMD EPYC)."]}